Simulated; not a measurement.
{"formula": "Ti3Zn2Al2", "space_group": "Cmmm", "property": "Bader charges", "method": {"name": "r²SCAN, with Bader's analysis of the density", "program": "our DFT code", "known_error": "In our tests on over 100 crystals, our DFT code's and VASP's mean charges of an element differed by 0.01 e in the median, and by about 0.3 e at most, in perchlorates, where our DFT code's match a calculation with all the electrons."}, "notes": ["Sites are numbered by element in the order of the structure's list, and are given only where an element's atoms differ by 0.05 e or more.", "A Bader charge is not an oxidation state: in a salt it's usually smaller, and in an alloy it also counts how the atoms share the space.", "Our own script averages the atoms' charges, and gives any maximum of the density on a bond between two like atoms of a non-metal or metalloid to those atoms.", "Electrons between the atoms, as in an electride, count as an atom's unless the density has a maximum there.", "The remaining notes are on the crystal's structure and ground state.", "r²SCAN can give a metal moments that are too large, or that the real one lacks, and can choose the wrong order."], "caution": "The crystal's structure or ground state is in some doubt; see the notes after the results.", "structure": {"cell": {"a": 4.156, "b": 18.433, "c": 2.841}, "sites": [["Ti", "2a", 0, 0, 0], ["Ti", "4i", 0, 0.1512, 0], ["Zn", "4j", 0, 0.2847, 0.5], ["Al", "4j", 0, 0.4241, 0.5]], "relaxed_in": "r²SCAN", "starting_structure": "a calculated one from the Alexandria database"}, "values": {"mean_charges_e": {"Ti": 0.92, "Zn": -0.88, "Al": -0.5}, "charges_of_unlike_sites_e": {"Ti1": 0.75, "Ti2": 1.0}, "mean_basin_volumes_Å3": {"Ti": 12.6, "Zn": 17.4, "Al": 18.2}}, "ground_state": {"method": "r²SCAN", "program": "our DFT code", "energy_above_hull_meV_per_atom": 13, "magnetic_order": "antiferromagnetic", "kind_of_order_is_decided_in_this_method": false}, "notes_on_the_results": {"notes": ["The remaining notes are on the crystal's structure and ground state.", "The magnetic order is undecided, since the lowest states are too close to rank with confidence."]}, "run_times": {"this_property": ["Our DFT code, r²SCAN single point with Bader charges (14 atoms, 440 k-points, spin-polarised): 52 s on 16 vCPUs (AMD EPYC)."]}}